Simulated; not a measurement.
{"material": "amorphous SiO₂/largely crystalline HfO₂ with an oxide layer of 75% Ge and 25% Pm", "family": "dipole layers between amorphous silica and largely crystalline hafnia", "design": {"dopant": "Ge", "codopant": "Pm", "share": 25}, "added_cations_1e14_per_cm2": {"Ge": 5.44, "Pm": 1.81}, "method": "Learned potentials made this structure. NEP89 quenched the two films, and PET-MAD relaxed them, and then, with every mass set to 25 u, melted the middle of the stack at 5000 K, held it at 3200 K for 4.5 ps, cooled it to 1400 K in 9 ps and then to 100 K, and relaxed it. r²SCAN in our DFT code at 500 eV (PAW, Γ point, dipole correction) then relaxed it for up to 12 steps, towards 0.12 eV/Å. Atoms tagged 0 stayed where the potentials put them, and those tagged 2 moved as one body. The undoped stacks' and crystalline oxides' values were calculated beforehand in our DFT code, with the same PAW files. A threshold shift is the vacuum step of a blank, which is the same stack with a layer of HfO₂, less this stack's. The learned potential is poor for open 4f shells, so it melted La in place of Pm, and only the DFT relaxation tells the two apart. There Pm is trivalent, with its 4f electrons held in the core, so their levels are left out of the gap.", "check_against_measurements": "This method missed its check: for six elements, differences between mean shifts were 0.32 V off, where 0.25 was allowed and predicting no change gives 0.44. That supports a large change's direction, and not its size. The other quantities are unchecked. No measured shift was compared for Ge. No measured shift was compared for Pm.", "limits": "There is no silicon channel, gate metal or fixed charge, and the layer was put at the interface by hand. The potentials have no explicit long-range electrostatics. PET-MAD's energies favour large dipoles more than r²SCAN's do, so it probably exaggerates differences between layers. The slab's free faces can set its gap. The melt's height is fixed by an assumed volume for each oxide, which the added thickness mostly repeats.", "note": "This is one small glass. Its step scatters from glass to glass by 0.6 to 1.2 V, depending on the layer, so only the mean of many is a prediction. A state's shares are as our DFT code divides it among the atoms, and another division would give other shares.", "caution": "Some of these results are doubtful; see the notes after them.", "zero_of_the_shifts": "The blank only adds HfO₂ to HfO₂, which should shift nothing, yet its vacuum step lies 0.26 ± 0.05 V from that of the stack with no layer, for an unknown cause. So the zero of these shifts is unsure by about that much, and those from the blank were mostly more negative than the measured ones. This layer's mean shift is negative from the blank and positive from the stack with no layer, so the calculation doesn't show which way it moves a threshold.", "threshold_shift_of_all_cells_V": {"mean": -0.128, "standard_error": 0.075, "cells": 126, "mean_from_the_stack_with_no_layer": 0.147}, "r2SCAN": {"vacuum_step_hafnia_less_silica_eV": -1.637, "slab_gap_eV": 3.409, "highest_filled_state_shares": {"O": 0.94, "Si": 0.0, "Hf": 0.05, "Pm": 0.0, "Ge": 0.0}, "lowest_empty_state_shares": {"O": 0.56, "Si": 0.0, "Hf": 0.1, "Pm": 0.01, "Ge": 0.32}, "threshold_shift_V": 0.903, "largest_force_left_eV_per_angstrom": 0.107, "dopants": {"Ge": {"effective_coordination_number": 4.19, "oxygen_bond_angstrom": 1.786, "share_of_its_oxygens_on_Si": 0.0, "share_of_its_oxygens_on_Hf": 0.82}, "Pm": {"effective_coordination_number": 4.95, "oxygen_bond_angstrom": 2.376, "share_of_its_oxygens_on_Si": 0.5, "share_of_its_oxygens_on_Hf": 0.3}}, "Si_O_Si_bridges": 47, "oxygens_on_one_Si": 3, "O_O_bonds": 0}, "structure_from_the_learned_potentials": {"cell_angstrom": [10.5, 10.5, 29.0], "elements": "O O Si O O O O O O O Si O O O Si Si O O Si Si O O Si Si O O Si O Si Si O Si Si Si Si Si O Si Si O Si O Si O O O O O Si O O O O O O Si O O O O O O O Si O O Si O O O O O O Hf Hf Hf O O O Hf O O O O O Hf O O O Hf Hf Hf O O O Hf O O O O O Hf O O O O O O O Hf O O O O Hf O Hf O O Hf Hf O O O Hf O O O O O Hf O Hf Hf Hf Hf O Hf O O O Hf O Hf O Pm O Ge O Ge Ge Ge Ge O O O O O O O O Pm O O O Ge O", "tags": "10100010110100101111011010000011100011111111101011110000100000100001011122112221211122111112122221211212212122121111121221112222222111121112222111111111111111111111111", "positions_angstrom": [[8.49, 8.745, 9.989], [10.096, 2.97, 6.005], [2.293, 0.767, 10.603], [10.276, 7.886, 8.128], [8.275, 9.634, 7.485], [0.673, 5.413, 7.247], [8.172, 4.539, 10.398], [6.567, 9.819, 5.34], [0.725, 6.175, 9.64], [1.25, 1.197, 11.774], [7.968, 6.648, 6.354], [8.698, 0.162, 16.437], [10.433, 0.871, 7.549], [6.603, 4.826, 8.346], [6.884, 8.148, 13.803], [10.237, 1.318, 5.995], [4.634, 7.948, 11.805], [9.83, 2.306, 12.989], [8.689, 1.417, 12.097], [0.974, 6.922, 11.05], [8.426, 7.992, 5.498], [3.713, 1.78, 11.021], [5.168, 6.457, 12.146], [3.906, 7.888, 7.904], [2.303, 7.716, 10.73], [9.047, 0.356, 5.37], [1.273, 0.52, 8.38], [5.052, 3.951, 6.524], [8.095, 9.594, 5.872], [8.754, 8.41, 8.437], [5.679, 3.5, 10.486], [3.593, 8.594, 10.774], [4.17, 3.012, 10.076], [2.573, 0.771, 5.841], [4.541, 2.48, 6.975], [5.128, 10.182, 6.005], [7.37, 1.648, 13.007], [0.704, 2.664, 12.128], [8.993, 8.805, 11.54], [7.976, 8.128, 12.597], [6.619, 4.739, 9.994], [6.096, 9.522, 13.849], [2.642, 4.721, 11.918], [3.127, 4.243, 10.419], [1.435, 5.79, 12.095], [2.347, 10.496, 7.276], [2.771, 9.555, 17.261], [4.578, 6.407, 7.755], [9.309, 3.445, 10.0], [0.169, 3.579, 10.879], [6.06, 6.003, 10.864], [8.697, 2.014, 10.561], [7.896, 7.128, 7.923], [5.435, 1.147, 6.687], [3.135, 2.264, 6.179], [9.962, 4.317, 6.967], [9.127, 10.358, 11.98], [4.354, 2.448, 8.582], [2.32, 7.533, 7.665], [6.473, 6.124, 5.997], [8.878, 5.3, 6.244], [1.109, 0.936, 5.16], [4.23, 8.599, 9.306], [0.96, 6.769, 8.14], [9.624, 3.639, 8.414], [4.681, 8.892, 6.89], [5.628, 5.337, 7.148], [1.925, 1.758, 9.25], [3.78, 10.468, 5.081], [10.332, 7.894, 11.621], [1.992, 3.454, 12.735], [1.353, 10.061, 9.691], [5.908, 5.744, 21.908], [7.163, 2.242, 23.49], [1.257, 5.835, 19.205], [6.245, 2.332, 19.762], [8.631, 5.746, 22.095], [5.909, 2.243, 21.908], [5.871, 0.493, 23.864], [2.352, 5.983, 15.856], [5.869, 7.499, 23.864], [2.069, 4.088, 19.956], [2.596, 7.716, 14.91], [10.016, 7.421, 19.77], [0.616, 3.995, 23.856], [9.747, 7.494, 22.383], [3.258, 10.055, 11.339], [7.362, 7.394, 20.261], [7.344, 0.636, 19.929], [3.671, 0.491, 18.549], [6.268, 9.295, 19.882], [7.165, 9.241, 23.49], [4.82, 0.481, 20.289], [3.383, 2.245, 22.104], [5.911, 9.239, 21.906], [9.745, 3.994, 22.382], [0.617, 0.494, 23.857], [9.384, 7.547, 17.05], [8.633, 9.243, 22.096], [7.386, 4.205, 19.723], [7.083, 6.433, 18.012], [4.495, 7.497, 22.394], [4.544, 6.905, 16.552], [8.312, 7.492, 23.913], [3.057, 3.994, 23.916], [4.879, 7.673, 20.201], [5.869, 3.997, 23.865], [1.838, 7.077, 17.565], [8.31, 3.994, 23.908], [1.908, 9.243, 23.49], [9.997, 3.813, 20.272], [0.615, 7.494, 23.857], [3.238, 4.365, 15.024], [10.496, 9.773, 18.076], [5.96, 5.825, 19.818], [4.107, 5.812, 18.908], [1.051, 2.265, 19.8], [0.659, 5.738, 21.9], [0.504, 9.355, 15.286], [1.909, 5.742, 23.488], [7.164, 5.744, 23.489], [2.138, 0.272, 19.898], [2.453, 2.122, 18.288], [6.176, 4.48, 14.721], [9.746, 0.495, 22.384], [3.381, 9.247, 22.104], [3.056, 0.495, 23.919], [3.381, 5.746, 22.102], [0.656, 2.242, 21.902], [8.312, 0.493, 23.911], [4.497, 0.495, 22.395], [10.057, 0.49, 20.249], [6.347, 6.122, 16.018], [0.89, 9.218, 19.829], [3.73, 7.716, 18.261], [4.497, 3.997, 22.393], [2.151, 7.65, 19.869], [8.849, 0.628, 18.536], [3.034, 0.07, 14.618], [0.658, 9.24, 21.902], [8.629, 2.244, 22.096], [1.91, 2.244, 23.488], [3.055, 7.494, 23.917], [3.643, 3.815, 18.468], [7.414, 7.659, 15.27], [4.684, 0.609, 13.232], [5.028, 9.362, 18.299], [9.616, 5.817, 16.437], [7.948, 9.168, 18.59], [9.815, 9.298, 16.506], [2.301, 9.315, 15.506], [8.439, 7.478, 18.814], [4.757, 3.674, 15.397], [2.082, 4.735, 17.553], [4.005, 5.388, 12.519], [8.234, 4.908, 15.977], [5.12, 4.299, 17.033], [7.759, 2.435, 18.089], [5.971, 6.779, 13.523], [0.42, 5.714, 15.366], [9.815, 5.196, 18.147], [7.649, 2.523, 15.125], [5.319, 2.047, 15.101], [4.956, 2.054, 18.274], [4.89, 3.898, 20.229], [8.93, 3.695, 18.854], [10.151, 2.328, 18.315]]}, "structure_after_r2SCAN": {"cell_angstrom": [10.5, 10.5, 29.0], "elements": "O O Si O O O O O O O Si O O O Si Si O O Si Si O O Si Si O O Si O Si Si O Si Si Si Si Si O Si Si O Si O Si O O O O O Si O O O O O O Si O O O O O O O Si O O Si O O O O O O Hf Hf Hf O O O Hf O O O O O Hf O O O Hf Hf Hf O O O Hf O O O O O Hf O O O O O O O Hf O O O O Hf O Hf O O Hf Hf O O O Hf O O O O O Hf O Hf Hf Hf Hf O Hf O O O Hf O Hf O Pm O Ge O Ge Ge Ge Ge O O O O O O O O Pm O O O Ge O", "tags": "10100010110100101111011010000011100011111111101011110000100000100001011122112221211122111112122221211212212122121111121221112222222111121112222111111111111111111111111", "positions_angstrom": [[8.5, 8.76, 9.972], [10.096, 2.97, 6.005], [2.321, 0.743, 10.603], [10.276, 7.886, 8.128], [8.275, 9.634, 7.485], [0.673, 5.413, 7.247], [8.172, 4.464, 10.414], [6.567, 9.819, 5.34], [0.803, 6.182, 9.639], [1.265, 1.179, 11.764], [7.968, 6.648, 6.354], [9.138, -0.052, 16.061], [10.433, 0.871, 7.549], [6.603, 4.826, 8.346], [7.047, 8.075, 13.733], [10.237, 1.318, 5.995], [4.786, 7.988, 11.8], [9.816, 2.25, 12.951], [8.754, 1.319, 11.973], [1.055, 6.896, 11.056], [8.426, 7.992, 5.498], [3.747, 1.763, 11.03], [5.218, 6.456, 12.133], [3.906, 7.888, 7.904], [2.432, 7.636, 10.842], [9.047, 0.356, 5.37], [1.273, 0.52, 8.38], [5.052, 3.951, 6.524], [8.095, 9.594, 5.872], [8.754, 8.41, 8.437], [5.694, 3.469, 10.484], [3.673, 8.579, 10.797], [4.183, 2.993, 10.079], [2.573, 0.771, 5.841], [4.541, 2.48, 6.975], [5.128, 10.182, 6.005], [7.396, 1.497, 12.803], [0.725, 2.642, 12.119], [9.075, 8.758, 11.485], [8.046, 8.03, 12.469], [6.63, 4.705, 9.986], [6.271, 9.436, 13.83], [2.656, 4.703, 11.916], [3.143, 4.222, 10.424], [1.419, 5.732, 12.093], [2.347, 10.496, 7.276], [3.206, 9.317, 16.94], [4.578, 6.407, 7.755], [9.332, 3.41, 9.982], [0.171, 3.562, 10.887], [6.08, 5.974, 10.847], [8.787, 1.926, 10.456], [7.896, 7.128, 7.923], [5.435, 1.147, 6.687], [3.135, 2.264, 6.179], [9.962, 4.317, 6.967], [9.257, 10.29, 11.947], [4.354, 2.448, 8.582], [2.32, 7.533, 7.665], [6.473, 6.124, 5.997], [8.878, 5.3, 6.244], [1.109, 0.936, 5.16], [4.253, 8.577, 9.308], [0.96, 6.769, 8.14], [9.624, 3.639, 8.414], [4.681, 8.892, 6.89], [5.628, 5.337, 7.148], [1.927, 1.749, 9.26], [3.78, 10.468, 5.081], [10.422, 7.888, 11.571], [2.0, 3.439, 12.734], [1.385, 10.039, 9.683], [6.482, 5.527, 21.494], [7.737, 2.025, 23.076], [1.719, 5.591, 18.916], [6.758, 2.112, 19.334], [9.205, 5.529, 21.681], [6.483, 2.026, 21.494], [6.445, 0.276, 23.451], [2.785, 5.802, 15.555], [6.443, 7.282, 23.45], [2.615, 3.834, 19.626], [3.039, 7.535, 14.588], [10.524, 7.201, 19.386], [1.19, 3.778, 23.442], [10.321, 7.277, 21.969], [3.324, 10.046, 11.324], [7.885, 7.166, 19.879], [7.871, 0.431, 19.506], [4.187, 0.272, 18.137], [6.785, 9.075, 19.462], [7.739, 9.024, 23.076], [5.362, 0.273, 19.871], [3.957, 2.028, 21.69], [6.485, 9.022, 21.492], [10.319, 3.777, 21.968], [1.191, 0.277, 23.443], [9.829, 7.317, 16.663], [9.207, 9.026, 21.682], [7.919, 3.964, 19.336], [7.545, 6.211, 17.636], [5.069, 7.28, 21.98], [4.904, 6.639, 16.227], [8.886, 7.276, 23.499], [3.631, 3.778, 23.502], [5.41, 7.459, 19.809], [6.443, 3.78, 23.451], [2.274, 6.868, 17.262], [8.884, 3.777, 23.494], [2.482, 9.026, 23.076], [10.562, 3.662, 19.847], [1.189, 7.277, 23.443], [3.611, 4.095, 14.8], [10.97, 9.546, 17.658], [6.491, 5.598, 19.412], [4.612, 5.59, 18.58], [1.58, 2.03, 19.394], [1.233, 5.521, 21.486], [0.915, 9.105, 14.897], [2.483, 5.525, 23.074], [7.738, 5.527, 23.076], [2.673, 0.041, 19.494], [2.956, 1.907, 17.892], [6.53, 4.247, 14.316], [10.32, 0.278, 21.97], [3.955, 9.03, 21.69], [3.63, 0.278, 23.505], [3.955, 5.529, 21.688], [1.23, 2.025, 21.488], [8.886, 0.276, 23.497], [5.071, 0.278, 21.981], [10.6, 0.262, 19.833], [6.701, 5.878, 15.659], [1.417, 8.995, 19.39], [4.192, 7.487, 17.939], [5.071, 3.78, 21.979], [2.654, 7.404, 19.554], [9.359, 0.417, 18.122], [3.35, -0.024, 14.387], [1.232, 9.023, 21.488], [9.203, 2.026, 21.682], [2.484, 2.027, 23.074], [3.629, 7.278, 23.503], [4.124, 3.612, 18.113], [7.725, 7.529, 15.097], [4.982, 0.502, 13.042], [5.514, 9.127, 17.904], [10.025, 5.596, 16.035], [8.46, 8.941, 18.207], [10.225, 9.064, 16.111], [2.702, 9.121, 15.187], [8.94, 7.244, 18.42], [5.151, 3.45, 15.094], [2.539, 4.54, 17.26], [3.997, 5.45, 12.495], [8.633, 4.706, 15.55], [5.644, 4.112, 16.691], [8.263, 2.238, 17.63], [6.086, 6.701, 13.501], [0.87, 5.51, 15.023], [10.248, 4.992, 17.735], [7.975, 2.401, 14.85], [5.674, 1.816, 14.876], [5.457, 1.843, 17.865], [5.426, 3.666, 19.834], [9.445, 3.484, 18.446], [10.651, 2.114, 17.941]]}, "notes_on_the_results": {"known_limit": "Where our DFT code holds a lanthanide's 4f shell in the core, it uses pslibrary's PAW files with an added f projector. That projector was set by agreement with VASP, so a repeat in VASP isn't wholly independent. "}, "run_times": ["melt and quench of 2 cells with the learned potential PET-MAD, 64 runs (167 atoms): 2,065 to 4,726 s each on 4 vCPUs (AMD EPYC, Intel Xeon).", "r²SCAN relaxation in our DFT code, 127 runs (167 atoms): 105 to 1,175 s each on 16 vCPUs (AMD EPYC, Intel Xeon).", "HSE06 single point in our DFT code, 4 runs (167 atoms): 451 to 855 s each on 16 vCPUs (AMD EPYC)."]}